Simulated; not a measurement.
{"formula": "KEuMo2O8", "space_group": "P-1", "property": "magnetic ground state among collinear orders", "method": {"name": "r²SCAN", "program": "dft", "known_error": "On compounds whose moments are Eu's in our tests, it told rightly whether a magnet has a net moment or is an antiferromagnet in 40 of 65, gave a net moment to 25 of the 51 antiferromagnets, and gave moments to all 6 that have no magnetic order. Its competing phases and elements may have used one too. Put on one zero, their energies agreed within 0.13 meV per atom in nine of ten, but about one magnetic run in fifty ended in another state."}, "notes": ["The moments are spins alone, and a site's is that within a sphere whose radius is about 0.4 of its atom's shortest bond.", "A label such as O1 counts that element's sites, in the structure's order.", "r²SCAN puts Eu's filled 4f levels too high, which narrows the gap of a compound of divalent Eu or closes it, and its volume can be 5% too small. It also binds trivalent Eu too weakly, by about 0.6 eV for each Eu atom beyond its usual error, in our test against measurement.", "Beside the open 4f shell of trivalent Ce, Eu or Yb, the gap in r²SCAN usually opens at the 4f levels, and was 4 to 8 times too narrow in our tests on five oxides."], "caution": "Some of these results are doubtful; see the notes after them.", "structure": {"cell": {"a": 5.313, "b": 6.917, "c": 10.684, "alpha": 75.92, "beta": 76.66, "gamma": 67.43}, "sites": [["K", "2i", 0.1175, 0.1941, 0.0555], ["Eu", "2i", 0.1217, 0.6858, 0.5629], ["Mo", "2i", 0.3641, 0.5619, 0.2156], ["Mo", "2i", 0.3862, 0.0699, 0.671], ["O", "2i", 0.1163, 0.5626, 0.3702], ["O", "2i", 0.1697, 0.0885, 0.8177], ["O", "2i", 0.2076, 0.014, 0.5657], ["O", "2i", 0.2501, 0.5025, 0.096], ["O", "2i", 0.303, 0.1432, 0.3039], ["O", "2i", 0.3052, 0.6295, 0.7528], ["O", "2i", 0.4108, 0.8039, 0.1542], ["O", "2i", 0.4584, 0.3125, 0.5887]], "relaxed_in": "r²SCAN", "starting_structure": "a calculated one from the Materials Project"}, "values": {"magnetic_order": "ferromagnetic", "kind_of_order_is_decided_in_this_method": false, "net_moment_μB_per_formula_unit": 6.0, "magnetisation_T": 0.4, "site_moments_μB": {"Eu": 5.95, "O1": -0.04}, "list_of_orders": [{"order": "parallel spins", "energy_meV_per_magnetic_atom": 0}, {"order": "spins opposed in none of the Eu–Eu pairs at 3.89 Å, none at 3.98 Å and all at 8.99 Å", "energy_meV_per_magnetic_atom": 0.0}, {"order": "spins opposed in all of the Eu–Eu pairs at 3.89 Å, all at 3.98 Å and all at 8.99 Å", "energy_meV_per_magnetic_atom": 0.2}, {"order": "spins opposed in all of the Eu–Eu pairs at 3.89 Å, all at 3.98 Å and none at 8.99 Å", "energy_meV_per_magnetic_atom": 0.2}]}, "ground_state": {"method": "r²SCAN", "program": "dft", "energy_above_hull_meV_per_atom": 0}, "notes_on_the_results": {"notes": ["By their coarse meshes of k-points, the list's energies can be several meV off.", "The lowest orders that were compared lie within 1 meV per magnetic atom of each other, so in this method the crystal would order only below about 10 K, if at all, unless other pairs of spins couple more strongly.", "Its Eu has a moment of about 6 μB, which marks it as trivalent, or nearly so. The real trivalent ion has no moment in its ground state, since its orbital moment, which is left out here, cancels its spin. r²SCAN also puts its one empty majority-spin 4f level at or just above the Fermi level, which closes any real gap or makes it far too narrow.", "The magnetic order is undecided, since the lowest states are too close to rank with confidence. One of them has opposed spins and no net moment, and the values are for another.", "This is the lowest state found from 16 collinear starts. The list's distances and energies, per Eu, are from rougher runs with fewer k-points, on the structure relaxed from parallel spins. With the full k-points, and relaxed only where that promised a gain, the best other state lies within 0.1 meV per Eu of it. In the rougher runs, an opposed order at +0.3 meV per Eu has a gap in r²SCAN that is 0.06 eV wider than parallel spins'. The list leaves out further states, from +0.3 up."]}}